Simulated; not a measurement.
{"formula": "CaSiN2", "space_group": "Pbca", "property": "point defect", "of": {"defect": "P on Si's site", "site": ["Si", "8c", 0.2272, 0.5163, 0.812]}, "method": {"name": "r²SCAN supercell at one k-point, searched from several starting structures in PBEsol, corrected for its size, and set against HSE06's band edges", "program": "VASP 6.6.1, with our DFT code for the band edges and the permittivity, and pydefect 0.10.1 for the correction", "known_error": "Twenty donors' levels were 0.15 eV from measured ones on average, but the seven deeper than 0.1 eV were 0.4 off and the worst 1.4; formation energies were 0.5 eV off for Schottky and Frenkel pairs, nearly all in halides, and a like calculation of neutral oxygen vacancies was 0.8 eV off."}, "notes": ["The remaining notes are on the crystal's structure and ground state.", "A real form can lie above another if it is made at high pressure or temperature. DFT can also misrank two forms, as r²SCAN puts rutile above anatase, and hcp Co above bcc.", "The gap in r²SCAN is typically 20 to 30% too narrow, by our tests."], "caution": "Some of these results are doubtful; see the notes after them.", "values": {"host_band_gap_eV": 4.75, "stable_charges": [1, -1], "further_charges_may_be_stable": true, "transition_levels": [{"charges": "+1/-1", "above_valence_band_eV": 4.04, "below_conduction_band_eV": 0.71}], "formation_energy_with_fermi_level_at_valence_band_top_eV": {"+1": -2.01, "-1": 6.07}, "formation_energy_with_fermi_level_in_mid_gap_eV": 0.37, "growth_for_these_energies": {"favours_the_defect": "most", "chemical_potentials_from_elements_at_0_K_eV": {"P": -0.88, "Si": -1.57}, "in_equilibrium_with": ["solid Ca₂Si₅N₈ from the Materials Project", "solid Ca₅P₄ (structure by analogy)", "solid Ca₂PN₃ from the Materials Project"]}}, "structure": {"cell": {"a": 5.121, "b": 10.196, "c": 14.788}, "sites": [["Ca", "8c", 0.1521, 0.2257, 0.1875], ["Ca", "8c", 0.241, 0.509, 0.5651], ["Si", "8c", 0.1837, 0.23, 0.4373], ["Si", "8c", 0.2272, 0.5163, 0.812], ["N", "8c", 0.0949, 0.5232, 0.2156], ["N", "8c", 0.1486, 0.7231, 0.0354], ["N", "8c", 0.1953, 0.5732, 0.4091], ["N", "8c", 0.2234, 0.1799, 0.8382]], "relaxed_in": "r²SCAN", "starting_structure": "a measured one from the Crystallography Open Database"}, "ground_state": {"method": "r²SCAN", "program": "our DFT code", "energy_above_hull_meV_per_atom": 14, "magnetic_order": "none"}, "notes_on_the_results": {"notes": ["Charges from +1 to −3 were calculated, in a supercell of 128 atoms whose images lie 10.2 Å apart. There, at one mean-value k-point, away from Γ, VASP relaxed 21 defect structures with PBEsol, and then, with r²SCAN, the best at each charge that the defect held. A relaxation stops, often at its first step in the second functional, once it is predicted to gain under 4 meV more in the first or 8 meV in the second, and that gain is counted. One that runs out of steps may have up to 50 meV left. The size correction (after Kumagai and Oba) uses a static permittivity of 10.9 to 17.4 by axis. Of two sites it is on the one that is lowest at a charge of +1, by 0.16 eV in PBEsol. Its other charges were started only there, and on another site its levels may differ.", "Aligned by the mean electrostatic potential, HSE06's valence-band top lies 0.59 eV below r²SCAN's, and its conduction-band bottom 0.15 eV above r²SCAN's, whose gap is 4.01 eV with the supercell's settings. Unless it is said below, a deep level stays put while those edges move, so its depth changes by that edge's shift.", "The level (+1/−1) takes more than one electron at once (negative U), and there the charge 0 lies 0.29 eV higher with its electron self-trapped (and its self-interaction taken out).", "At a charge of +1, it has 4 N at 1.65 Å, where Si had 4 N at 1.74 Å. At a charge of −1, it has 3 N at 1.73 Å, where Si had 4 N at 1.74 Å (of which 1 N is now 2.45 Å away), and lies 0.4 Å off the site, and one N atom has moved 1.0 Å off its site. At a charge of −3, it has 2 N at 1.72 to 1.76 Å, where Si had 4 N at 1.74 Å (of which 2 N are now 2.89 to 3.47 Å away), and lies 1.5 Å off the site, and one Ca atom has moved 0.9 Å towards the defect's site.", "The following capture's numbers are only for information, and aren't settled, since the energy of one of its two charges isn't. At a charge of −3 the defect can capture a hole from the valence-band top, which frees 3.90 eV. The atoms then move, by 13.5 amu^½ Å in mass-weighted distance, and give 1.06 eV to phonons, so the emission peaks at 2.84 eV. Of that relaxation, 0.24 eV is the correction for the cell's size, mostly for the ions' polarisation beyond it. The motion and its forces are only those within the cell. By the forces that set off that motion, the phonons' mean energy is 57 meV, and so the Huang–Rhys factor is 19. That makes the band 0.58 eV wide at half its height in the cold, and 0.65 eV at 300 K. The two states' parabolas cross 1.9 eV up, which is the classical barrier to capture without light. Any error in HSE06's gap passes into these energies. This capture is at the level (−2/−3), 3.90 eV above the valence-band top and 0.85 eV below the conduction-band bottom. That isn't among the levels above, since the state at a charge of −2 misses being stable by 0.35 eV where it comes nearest. In that state, with one unpaired electron and 56% of the atoms' spin on three Ca, it has 3 N at 1.72 to 1.81 Å, where Si had 4 N at 1.74 Å (of which 1 N is now 2.45 Å away), and lies 0.5 Å off the site, and one N atom has moved 1.1 Å off its site.", "At a charge of −3 at least one starting structure didn't settle, or rearranged the whole cell, and is left out.", "At a charge of −3, but for the move of the conduction-band bottom to HSE06's, electrons are bound hardly more deeply than in the perfect crystal, if at all, and may lie on the host. So that charge isn't counted. Whether a charge more negative than −1 is stable isn't known, since that turns on an energy that this method can't give.", "These numbers aren't settled, and are only for information. With the Fermi level at the valence-band top, the formation energy came out at 10.66 eV at a charge of −2 and 14.56 eV at −3. Counted from the valence-band top, the runs put the level (−1/−3) at 4.25 eV.", "With the Fermi level at the valence-band top, the formation energy is 2.32 eV at a charge of 0. By these runs that charge is never stable.", "N₂ is taken as no richer than at 1000 K and 1 bar, and all else is at 0 K. With the Fermi level less than 2.01 eV above the valence-band top its energy is below zero, so it would form until it had pushed the Fermi level back.", "Only the nearest neighbours are listed, so longer bonds may be left out. HSE06 often makes so wide a gap too narrow, by a few tenths of an eV or, in the widest, by over 2 eV, so levels may lie further from one edge or both than is given, and one just inside the true gap may be missed. The edges' error also passes into the formation energies of charged states, and of those with a shallow or localised carrier.", "The remaining notes are on the crystal's structure and ground state.", "The crystal lies 14 meV per atom above another structure of this formula, one from our own calculations in space group P2_12_12_1."]}, "run_times": {"this_property": ["Our DFT code, r²SCAN single point (64 atoms, 16 k-points): 15 s on 16 vCPUs (AMD EPYC).", "Our DFT code, HSE06 single point with band energies (64 atoms, 8 k-points, bands at 1 k-point): 3.4 min on 32 vCPUs (AMD EPYC).", "Our DFT code, r²SCAN single point with band energies (64 atoms, 30 k-points, bands at 4 k-points): 25 s on 16 vCPUs (AMD EPYC).", "Our DFT code, r²SCAN DFPT Γ-point phonons, permittivity and Born charges with their ground state (64 atoms, 16 k-points, further k-points of its own for the field's response): 5.7 min on 16 vCPUs (AMD EPYC).", "pydefect, finite-size charge corrections, 35 runs: 3 to 9 s each on 4 vCPUs (AMD EPYC), summing to 2.1 min.", "Its runs, timed or not, include those on the perfect crystal, and any on an element, but not those behind its hull of competing phases."]}}